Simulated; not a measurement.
{"formula": "Ta", "space_group": "Im-3m", "property": "relaxed structure and ground state", "method": {"name": "BLYP", "program": "dft", "in_general": "The crystal is relaxed with density functional theory in a plane-wave PAW code, using BLYP, a GGA functional, with spin. DFT starts from a learned potential's guess (PET-MAD or PET-OMat) where that lies near the starting structure, and from the starting structure too where the guess goes far. A few collinear magnetic orders are tried wherever a moment survives, and the relaxation keeps the starting symmetry unless such an order lowers it. All this is at 0 K, for perfectly ordered crystals, without zero-point energy, spin–orbit coupling, a Hubbard U or long-range dispersion forces."}, "values": {"volume_Å3_per_atom": 18.86, "density_g_per_cm3": 15.94, "formation_energy_eV_per_atom": 0.0, "band_gap_eV": 0.0, "magnetic_order": "none"}, "structure": {"cell": {"a": 3.353}, "sites": [["Ta", "2a", 0, 0, 0]], "relaxed_in": "BLYP", "starting_structure": "a measured one from the Crystallography Open Database", "before_relaxation": {"space_group": "Im-3m", "cell": {"a": 3.303}, "sites": [["Ta", "2a", 0, 0, 0]]}}, "measured": ["Measured at an unlisted temperature: a = 3.303 Å (Mueller, Scripta Metallurgica, 1977; COD 1541266). The relaxed volume is 4.6% larger."], "notes_on_the_results": {"notes": ["Relaxed Ta: space group Im-3m, 1 atom in the primitive cell, 18.86 Å³ per atom, 15.94 g/cm³", "Neighbours: Ta has 14 Ta (8 at 2.90 and 6 at 3.35 Å).", "Formation energy: 0.000 eV per atom, from bcc Ta (space group Im-3m).", "Magnetism: no moments. No lower state came from starting with parallel or opposed spins.", "Band gap (BLYP): none, so it is a metal. The density of states at the Fermi level, averaged over about 0.1 eV, is 1.42 per eV per atom."]}, "run_times": {"this_calculation": ["BLYP single point, 7 runs: from 1 s (1 atom, 8×8×8 k-mesh, spin-polarised) to 4 s (2 atoms, 2,048 k-points, spin-polarised, light settings) on 4 vCPUs (AMD EPYC), summing to 11 s.", "BLYP relaxation, 2 runs (1 atom): 3 s (17×17×17 k-mesh, 5 steps) and 4 s (23×23×23 k-mesh, 4 steps) on 4 vCPUs (AMD EPYC).", "BLYP single point with band energies (1 atom, 14×14×14 k-mesh, bands at 376 k-points): 1 s on 4 vCPUs (AMD EPYC).", "Together these used 76 vCPU-seconds."]}}